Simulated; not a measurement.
{"formula": "Ba2TaO5", "space_group": "Pnma", "property": "surface energy and band edges", "of": {"face": "(0 0 1)", "termination": "Ba, with O at 0.46 Å beneath it as cut"}, "method": {"name": "r²SCAN on a slab, with HSE06 for the band edges that are marked so", "program": "dft", "known_error": "Magnets with a gap are untested, and on ten faces of other crystals ionisation energies were on average 0.8 eV too low in r²SCAN and 0.4 eV off in HSE06, and up to 1.7 and 1.1 too low."}, "notes": ["The slab was started in the crystal's magnetic order, and no other was tried at the face.", "The moments are sizes, for each element's outermost atoms, however deep those lie. Each is within a sphere whose radius is about 0.4 of its atom's shortest bond, so a change in that bond at the face changes the value by that alone.", "The cut breaks 17.9 Ba–O (2.64 to 3.01 Å) bonds per nm², for the two new faces together.", "The slab's atoms weren't shaken in DFT, so any distortion that orders the orbitals at the face may have been missed. In our tests with a U on six faces whose ions have a choice of orbitals, shaking lowered two surface energies, by 12 and 23%.", "The slab is bare and stoichiometric. A learned potential (PET-OMat) chose its cut and starting positions, from which r²SCAN relaxed it, with its middle held. A reconstruction may have been missed.", "The values leave out spin–orbit coupling.", "The remaining notes are on the crystal's structure and ground state.", "Where the moments lie on non-metals, the gap in r²SCAN can be far narrower than a hybrid functional's.", "r²SCAN can choose the wrong magnetic order, or give one to a crystal that really has none."], "caution": "The crystal's structure or ground state is in some doubt; see the notes after the results.", "structure": {"cell": {"a": 7.632, "b": 5.863, "c": 11.457}, "sites": [["Ba", "4c", 0.0205, 0.25, 0.2165], ["Ba", "4c", 0.3346, 0.25, 0.9158], ["Ta", "4c", 0.3034, 0.25, 0.5623], ["O", "4a", 0, 0, 0], ["O", "4c", 0.2248, 0.25, 0.402], ["O", "4c", 0.4955, 0.25, 0.6763], ["O", "8d", 0.1685, 0.0059, 0.6171]], "relaxed_in": "r²SCAN", "starting_structure": "a calculated one from the Alexandria database", "slab": {"atoms": 64, "thickness_A": 22.9, "surface_cell": {"a": 5.86, "b": 7.63, "gamma": 90.0}}}, "values": {"surface_energy_J_per_m2": 0.52, "ionisation_energy_eV": 4.32, "electron_affinity_eV": 3.23, "ionisation_energy_hse06_eV": 5.08, "electron_affinity_hse06_eV": 2.82, "gap_at_face_eV": 1.09, "tensile_surface_stress_averaged_over_directions_N_per_m": 0.3, "outer_atoms_move_out_from_slab_middle_A": {"Ba": -0.24}, "moment_within_spheres_of_topmost_atoms_μB": {"O": 0.37}, "their_moment_within_spheres_in_the_crystal_μB": {"O": 0.36}}, "ground_state": {"method": "r²SCAN", "program": "dft", "energy_above_hull_meV_per_atom": 86, "magnetic_order": "ferromagnetic", "kind_of_order_is_decided_in_this_method": false}, "notes_on_the_results": {"notes": ["The remaining notes are on the crystal's structure and ground state.", "The magnetic order is undecided, since the lowest states are too close to rank with confidence."]}, "run_times": {"this_property": ["The learned potential PET-OMat, first guess at the structure, which DFT may not use (32 atoms): 11 s on 4 vCPUs (AMD EPYC).", "The learned potential PET-OMat, screening and relaxations of candidate slabs, 4 runs: from 2.1 min (at most 96 atoms, 1 face) to 16 min (at most 96 atoms, 11 faces) on 16 vCPUs (AMD EPYC), summing to 32 min.", "r²SCAN relaxation in a fixed cell, 6 runs (spin-polarised, cell with vacuum): from 31 s (32 atoms, 9 k-points, 7 steps) to 2.7 min (96 atoms, 8 k-points, 7 steps) on 16 vCPUs (AMD EPYC), summing to 10 min.", "r²SCAN single point, 15 runs (spin-polarised): from 16 s (32 atoms, 36 k-points) to 23 min (96 atoms, 40 k-points, cell with vacuum) on 16 vCPUs (AMD EPYC), summing to 39 min.", "r²SCAN single point (32 atoms, 6 k-points, spin-polarised, cell with vacuum): 61 s on 4 vCPUs (AMD EPYC).", "r²SCAN single point with band energies, 3 runs (spin-polarised, cell with vacuum): from 2.8 min (64 atoms, 12 k-points, bands at 22 k-points) to 6.4 min (96 atoms, 15 k-points, bands at 18 k-points) on 16 vCPUs (AMD EPYC), summing to 13 min.", "r²SCAN single point with band energies (32 atoms, 18 k-points, bands at 1 k-point, spin-polarised): 31 s on 4 vCPUs (AMD EPYC).", "HSE06 single point with band energies (32 atoms, 18 k-points, bands at 5 k-points, spin-polarised): 48 s on 16 vCPUs (AMD EPYC).", "HSE06 single point, 3 runs (6 k-points, spin-polarised, cell with vacuum): from 2.1 min (32 atoms) to 7.7 min (64 atoms) on 16 vCPUs (AMD EPYC), summing to 16 min.", "Together these used 30 vCPU-hours.", "These runs were for 4 cuts of its faces together."]}}